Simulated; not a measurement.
{"formula": "CaGeTe2", "space_group": "R-3m", "property": "relaxed structure and formation energy", "method": {"name": "r²SCAN+rVV10", "program": "dft"}, "notes": ["A learned potential took the relaxation's first steps, and DFT finished it. No distortion of lower symmetry was looked for, except any that an order of spins or orbitals brings, so the crystal may be unstable against one.", "The values with spin–orbit coupling rest on a further run, with no atom moved. All the others leave it out.", "The hull is built from a list of measured and predicted phases of these elements, in the same method. Most of those were relaxed by a learned potential and then loosely by DFT, which in a few left the potential's cell as it was.", "The formation energy is relative to fcc Ca, diamond Ge and trigonal Te.", "The gap in r²SCAN+rVV10 is typically 20 to 30% too narrow, by our tests.", "With spin–orbit coupling a gap in r²SCAN+rVV10 is usually too narrow, so it needn't be nearer the real one than the gap without."], "values": {"formation_energy_eV_per_atom": -0.897, "energy_above_hull_meV_per_atom": 101, "cohesive_energy_eV_per_atom": 3.72, "band_gap_eV": 1.75, "gap_is_direct": true, "least_direct_gap_eV": 1.75, "density_g_per_cm3": 5.19, "volume_Å3_per_atom": 29.45, "magnetic_order": "none", "formation_energy_with_spin_orbit_eV_per_atom": -0.889, "band_gap_with_spin_orbit_eV": 1.52, "least_direct_gap_with_spin_orbit_eV": 1.52, "dimensions_of_bonding": 3, "is_polar": false, "nearest_neighbours_Å": {"Ge–Te": 3.02, "Ca–Te": 3.16}, "neighbours": {"Ca": "6 Te at 3.16 Å [CaTe₆ octahedron, angles 87 to 93°]", "Ge": "6 Te at 3.02 Å [GeTe₆ octahedron]", "Te": "3 Ge at 3.02 Å and 3 Ca at 3.16 Å"}, "lowest_mixture_of_other_formulas": [{"formula": "CaTe", "space_group": "Fm-3m", "share_of_atoms": 0.5, "formation_energy_eV_per_atom": -1.927, "structure_is_from": "the Materials Project"}, {"formula": "GeTe", "space_group": "R-3m", "share_of_atoms": 0.5, "formation_energy_eV_per_atom": -0.069, "structure_is_from": "Alexandria"}], "energy_above_that_mixture_meV_per_atom": 101}, "structure": {"cell": {"a": 4.345, "c": 21.612}, "sites": [["Ca", "3a", 0, 0, 0], ["Ge", "3b", 0, 0, 0.5], ["Te", "6c", 0, 0, 0.2446]], "relaxed_in": "r²SCAN+rVV10", "before_relaxation": {"source": "a calculated one from the Alexandria database", "space_group": "R-3m", "cell": {"a": 4.388, "c": 21.774}, "sites": [["Ca", "3a", 0, 0, 0], ["Ge", "3b", 0, 0, 0.5], ["Te", "6c", 0, 0, 0.2446]]}}, "notes_on_the_results": {"notes": ["Through its 6 Te, Ca shares edges with 6 Ca and 6 Ge, and corners with 6 Ge. Through its 6 Te, Ge shares edges with 6 Ca and 6 Ge, and corners with 6 Ca.", "Another structure of this formula, one from Alexandria in space group Pm, lies 54 meV per atom below the crystal. That structure has a formation energy of −0.951 eV per atom and 30.5 Å³ per atom, and is listed with 4 atoms in its primitive cell. On its own mesh of k-points, that structure's gap is 1.1 eV in r²SCAN+rVV10.", "No moments survive from a start with parallel spins.", "The band gap is direct, at the zone-boundary point k = (0, 0, 1.5). Here k is in the reciprocal axes of the conventional cell."], "on_the_method": {"known_error": "On compounds with a large volume per atom in our tests, it missed measured formation enthalpies by 0.06 eV per atom and volumes by 1.7% on average. Its competing phases and elements may have used any of our builds. Put on one zero, their energies agreed within 0.13 meV per atom in nine of ten, but about one magnetic run in fifty ended in another state."}}, "run_times": {"relaxation_and_ground_state": ["The learned potential PET-MAD, first guess at the structure, which DFT may not use (4 atoms): 11 s on 4 vCPUs (AMD EPYC).", "r²SCAN+rVV10 single point, 3 runs (4 atoms): from 6 s (50 k-points) to 9 s (108 k-points, spin-polarised) on 4 vCPUs (Intel Xeon), summing to 23 s.", "r²SCAN+rVV10 relaxation (4 atoms, 108 k-points, 5 steps): 9 s on 4 vCPUs (Intel Xeon).", "r²SCAN+rVV10 single point with band energies, 2 runs (4 atoms, 108 k-points): 5 s (bands at 13 k-points) and 9 s (bands at 68 k-points) on 4 vCPUs (Intel Xeon).", "r²SCAN+rVV10+SOC single point with band energies (4 atoms, 50 k-points, bands at 9 k-points): 8 s on 4 vCPUs (Intel Xeon).", "r²SCAN+rVV10+SOC single point with band energies (4 atoms, 50 k-points, with a search for the band edges over many further k-points): 8 s on 16 vCPUs (Intel Xeon).", "Together these used 6.5 vCPU-minutes."]}}